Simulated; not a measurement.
{"property": "migration barrier of a dopant or an impurity", "host": "ZnS", "host_structure": "zinc-blende", "guest": "Br", "defect": "interstitial Br", "charge": -1, "unpaired_electrons": 0, "choice_of_charge": "A rough first look in r²SCAN tried the charges +1 and −1. This one was taken as the lowest of those over part of the gap. It needn't be the stable one at a given Fermi level.", "definition": "The highest point of the lowest path that was found on which the guest can travel without end in at least one direction, counted from the defect's lowest form (a form is a relaxed local minimum), at a fixed charge and spin. As for diffusion in equilibrium, the path needn't pass through that form, though a guest that starts there has to get out of it first. The guest may take a host atom's site while that atom stays beside it (within 3.3 Å for the lowest form, unless the path has a lower one, and about 4.7 Å on the way, or 0.3 Å more in the larger cell). It leaves out the energy to form the defect, and any trapping at others.", "method": "Plane-wave PAW DFT in our DFT code, on the host's r²SCAN lattice, with the supercell fixed and all atoms free. Forms were relaxed from many starts and joined by climbing-image elastic bands, in r²SCAN at 420 eV, in 64 sites with 2×2×2 k-points. The search then went on from its low forms and hops in 216 sites with one mean-value k-point. In all it took 94 relaxations and 80 bands in r²SCAN. r²SCAN's barrier is from single points on the deciding structures, at 520 eV with 2×2×2 k-points. HSE06's adds to each of those the change from r²SCAN to HSE06 in the 64-site cell, where both relaxed the forms and the bands. HSE06 had no search of its own. The barrier has no spin polarisation. Single points at 420 eV, with the searches' k-points, then tested the lowest form and the highest saddle against r²SCAN's triplet and, if that lay under 2.5 eV above, against a start with opposite spins. Warnings about magnetism can come from those. A charged cell has a uniform background, and no correction, which would nearly cancel in a barrier. There is no zero-point, thermal, spin–orbit or added dispersion term.", "known_errors": "Against measured barriers of interstitials, r²SCAN missed 13 in covalent semiconductors, mostly silicon, by 0.11 eV on average (at worst 0.75 too low); 5 of H, Li and He in TiO₂, SnO₂ and In₂O₃ by 0.42 eV on average (at worst 1.15 too low); and 10 loosely measured ones, most in nitrides, by 0.43 eV on average (at worst 1.15 too low). HSE06 did about as well. None was of a halogen or in HfO₂, ZrO₂ or Al₂O₃, and a measured barrier can include trapping or be along a harder direction. The search can miss a lower form or path. A second one, with other random starts and twice the effort, moved 3 of 97 barriers by over 0.1 eV. VASP, on the same structures, came within 0.02 eV of 18 r²SCAN barriers of closed-shell defects in hosts with a gap, on average, and 0.11 at worst.", "migration_barrier_eV": {"r2SCAN": 0.39, "HSE06": 0.38}, "r2SCAN_barrier_is_for_travel": "in all three dimensions", "directions": {"about": "These are r²SCAN's as relaxed, and those by extent count from form A. Directions and planes are in the conventional cell, and stand for their equivalents, which together may span more dimensions than one path does. All but the lowest had a lighter search, and so are upper bounds.", "r2SCAN_barriers_by_extent_of_travel_eV": {"in all three dimensions": 0.39}}, "path": {"about": "Structures and energies here are r²SCAN's as relaxed, before the final single points, and energies count from form A. A letter stands for all of a form's copies by symmetry, and a hop may be taken either way. Up to five of the lowest forms are listed, with those on the path. Other atoms than those named may lie well off their sites.", "forms": {"A": {"r2SCAN_energy_eV": 0.0, "is": "Br 0.9 Å from a site of S, with a displaced S atom 3.0 Å from it. Nearest to the guest are 2 Zn at 2.40 Å and 1 S at 2.97 Å."}, "B": {"r2SCAN_energy_eV": 0.02, "is": "Br 0.9 Å from a site of S, with a displaced S atom 2.9 Å from it. Nearest to the guest are 2 Zn at 2.36 to 2.43 Å and 1 S at 2.88 Å."}, "C": {"r2SCAN_energy_eV": 0.21, "is": "Br between the sites, with a displaced S atom 2.8 Å from it. Nearest to the guest are 1 Zn at 2.27 Å and 1 S at 2.80 Å."}, "D": {"r2SCAN_energy_eV": 0.37, "is": "Br between the sites. Nearest to the guest are 3 Zn at 2.43 to 2.44 Å and 3 S at 2.89 Å."}, "E": {"r2SCAN_energy_eV": 0.44, "is": "Br between the sites. Nearest to the guest are 2 Zn at 2.38 Å, 1 Zn at 2.58 Å and 3 S at 2.87 to 2.93 Å."}}, "hops": [{"hop": 1, "between": ["B", "A"], "largest_moves": "S by 1.0 Å", "r2SCAN_energies_along_it_eV": [0.03, 0.07, 0.03, 0.01, 0.0]}, {"hop": 2, "between": ["C", "B"], "largest_moves": "S by 0.9 Å and Br by 0.7 Å", "r2SCAN_energies_along_it_eV": [0.21, 0.21, 0.19, 0.09, 0.03]}, {"hop": 3, "between": ["B", "D"], "largest_moves": "S by 1.4 Å and Br by 1.4 Å", "r2SCAN_energies_along_it_eV": [0.03, 0.13, 0.26, 0.36, 0.39, 0.37], "is_the_highest": true}], "a_sequence_of_hops_that_repeats": [1, 2, 2, 3, 3, 1], "at_the_highest_saddle": "Nearest to the guest are 3 Zn at 2.39 to 2.48 Å and 3 S at 2.89 to 2.92 Å."}, "r2SCAN_as_relaxed_by_sites_in_the_supercell_eV": {"64": 0.43, "216": 0.39, "64, for the larger cell's form and saddle": 0.43}, "structures": {"about": "The cells are the host's r²SCAN ones. The atoms are those within 4.5 Å of the guest, in Å from it, as r²SCAN relaxed them. The saddle needn't lie beside the lowest form.", "space_group": "F-43m (216)", "conventional_cell_ang": [[5.389, 0.0, 0.0], [0.0, 5.389, 0.0], [0.0, 0.0, 5.389]], "supercell_ang": [[0.0, -16.167, 0.0], [-16.167, 0.0, 0.0], [0.0, 0.0, -16.167]], "lowest_form": ["Br 0.00 0.00 0.00", "Zn -1.60 0.80 1.60", "Zn 1.60 0.80 -1.60", "S 0.00 -2.97 0.00", "Zn -1.55 -2.50 -1.55", "Zn 1.55 -2.50 1.55", "S -2.82 1.94 0.01", "S 0.01 1.94 -2.82", "S 0.00 1.94 2.82", "S 2.82 1.94 0.00", "Zn -1.34 3.18 -1.34", "Zn 1.35 3.18 1.35", "S -2.70 -0.85 -2.69", "S 2.70 -0.85 2.70", "S 2.70 -0.90 -2.69", "S -2.69 -0.90 2.70", "Zn -4.05 0.48 -1.33", "Zn -1.33 0.48 -4.05", "Zn 1.33 0.48 4.05", "Zn 4.05 0.48 1.33"], "highest_saddle": ["Br 0.00 0.00 0.00", "Zn 1.25 2.03 0.23", "Zn 0.45 -1.20 -2.06", "Zn -2.11 -0.95 0.89", "S -1.07 0.19 2.68", "S 2.70 0.60 -0.86", "S -0.86 -2.69 -0.73", "Zn -1.92 1.70 -1.94", "S -0.57 3.21 -0.73", "S -3.37 0.38 -0.63", "S -0.67 0.37 -3.41", "S 2.02 -2.24 1.98", "Zn 3.48 -0.89 0.67", "Zn 0.67 -0.98 3.46", "Zn 0.67 -3.67 0.66", "S 2.11 3.12 2.05"]}, "warnings_in_any_run_including_those_set_aside": {"cutoff_below_recommended": "The cutoff of 420 eV is below the recommended 500 eV.", "neb_end_point": "The first end point is at least 0.164 eV higher than another geometry on the same side of the energy maximum, so the barrier from this end point is underestimated.", "lost_moment": "An atom or the cell lost its initial magnetic moment."}, "run_times": ["a first look at one charge, with several r²SCAN relaxations side by side, in our DFT code (65 atoms): 481 s on 16 vCPUs (AMD EPYC).", "a stretch of the search, which is many r²SCAN relaxations and elastic bands, in our DFT code, 6 runs (65 to 217 atoms): 686 to 7,040 s each on 16 vCPUs (AMD EPYC).", "r²SCAN single point, in our DFT code, 2 runs (65 atoms): 46 to 48 s each on 16 vCPUs (AMD EPYC).", "r²SCAN single point, at the higher cutoff and on the finer mesh, in our DFT code, 6 runs (217 atoms): 229 to 395 s each on 16 vCPUs (AMD EPYC).", "relaxations in r²SCAN and then in HSE06, in our DFT code, 2 runs (65 atoms): 175 to 223 s each on 16 vCPUs (AMD EPYC).", "elastic bands in r²SCAN and then in HSE06, with their ends' relaxations, in our DFT code, 4 runs (65 atoms): 928 to 1,096 s each on 16 vCPUs (AMD EPYC).", "HSE06 single point, in our DFT code (65 atoms): 128 s on 16 vCPUs (AMD EPYC).", "r²SCAN single points that test a closed shell against spin-polarised states, in our DFT code, 3 runs (65 to 217 atoms): 97 to 659 s each on 16 vCPUs (AMD EPYC)."]}